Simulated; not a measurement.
{"formula": "Ag8VS6", "space_group": "Pmn2_1", "property": "magnetic ground state among collinear orders", "method": {"name": "r²SCAN", "program": "dft", "known_error": "On metals of V to Ni other than oxides and halides in our tests, it told rightly whether a magnet has a net moment or is an antiferromagnet in 82 of 96, made strong magnets' net moments 14% too large on average, and gave moments to 13 of 22 that have no magnetic order. Its competing phases and elements may have used any of our builds. Put on one zero, their energies agreed within 0.13 meV per atom in nine of ten, but about one magnetic run in fifty ended in another state."}, "notes": ["The moments are spins alone, and a site's is that within a sphere whose radius is about 0.4 of its atom's shortest bond.", "A label such as S2 counts that element's sites, in the structure's order.", "The polarisation is averaged over about 0.1 eV.", "r²SCAN can give a metal moments that are too large, or that the real one lacks, and can choose the wrong order."], "caution": "Some of these results are doubtful; see the notes after them.", "values": {"magnetic_order": "ferromagnetic", "kind_of_order_is_decided_in_this_method": true, "net_moment_μB_per_formula_unit": 1.0, "magnetisation_T": 0.039, "site_moments_μB": {"V": 1.03, "S2": -0.04, "S4": -0.04, "S5": -0.04}, "spin_polarisation_at_fermi_level_percent": 100, "whole_band_gap_of_the_insulating_spin_eV": 1.19, "list_of_orders": [{"order": "parallel spins", "energy_meV_per_magnetic_atom": 0}, {"order": "spins opposed in half of the V–V pairs at 7.40 Å and all at 7.46 Å", "energy_meV_per_magnetic_atom": 14.0}, {"order": "spins opposed in none of the V–V pairs at 7.40 Å and all at 7.46 Å", "energy_meV_per_magnetic_atom": 15.2}, {"order": "spins opposed in half of the V–V pairs at 7.40 Å and none at 7.46 Å", "energy_meV_per_magnetic_atom": 17.3}, {"order": "spins opposed in all of the V–V pairs at 7.40 Å and all at 7.46 Å", "energy_meV_per_magnetic_atom": 22}]}, "structure": {"cell": {"a": 7.652, "b": 7.456, "c": 10.536}, "sites": [["Ag", "2a", 0, 0.1265, 0], ["Ag", "2a", 0, 0.1964, 0.4433], ["Ag", "4b", 0.1997, 0.0247, 0.2382], ["Ag", "4b", 0.2035, 0.6063, 0.8356], ["Ag", "4b", 0.2215, 0.6487, 0.1183], ["V", "2a", 0, 0.7636, 0.4901], ["S", "2a", 0, 0.3022, 0.2184], ["S", "2a", 0, 0.5275, 0.6219], ["S", "2a", 0, 0.7838, 0.981], ["S", "2a", 0, 0.9953, 0.6244], ["S", "4b", 0.2401, 0.7433, 0.3707]], "relaxed_in": "r²SCAN", "starting_structure": "a calculated one from the Alexandria database"}, "ground_state": {"method": "r²SCAN", "program": "dft", "energy_above_hull_meV_per_atom": 14}, "notes_on_the_results": {"notes": ["By their coarse meshes of k-points, the list's energies can be several meV off.", "This is the lowest state found from seven collinear starts. The list's distances and energies, per V, are from rougher runs with fewer k-points, on the structure relaxed from parallel spins. With the two compared states relaxed and with the full k-points, the best other state lies 13.0 meV per V higher. The list leaves out further states, from +23 up.", "It is a half-metal, with its gap in the minority spin.", "The ground state's bands, in r²SCAN, touch or overlap only slightly, and that functional can close a real gap."]}}